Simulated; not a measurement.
{"formula": "Pd2Ag9Au", "space_group": "P-1", "property": "orbital make-up of the electronic states", "method": {"name": "r²SCAN, with Löwdin's projections of the states", "program": "our DFT code", "known_error": "In our tests on 61 crystals, our DFT code and VASP agreed within 0.05 eV on a centre and 1 point on a share nine times in ten, but another choice of orbitals often changes a share by 10 to 60% of itself, and typically moves a centre by 0.1 eV, or by 0.3 for an early metal's d and 0.7 for a metal's p."}, "notes": ["Our DFT code projects the states on free atoms' orbitals, made orthogonal by Löwdin's method, and our own script averages over energy, so counts and shares are approximate.", "A shell's centre is the mean energy of the middle 80% of its filled states, over all its element's atoms, and its marks are the means around their 10% and 90% points. Its count includes its share of the bonds, so a formally empty shell has one too.", "Energies are from the Fermi level, and states are counted down to −12 eV. A shell may have gaps between its marks, so its centre is a mean and needn't be a level. Weight in a distant band can pull a mark far out, and the centre too.", "Densities of states are of both spins, and are converged to about 5%, except beside narrow peaks and in dips. Those at the Fermi level are averaged over about 0.1 eV, so beside a steep edge they take in its tail.", "These states are calculated without spin–orbit coupling, which would split Au 5d."], "caution": "Some of these results are doubtful; see the notes after them.", "values": {"filled_shells": {"Pd 4d": {"electrons_per_atom": 9.5, "centre_eV": -2.15, "lower_mark_eV": -4.6, "upper_mark_eV": -1.0}, "Ag 4d": {"electrons_per_atom": 9.9, "centre_eV": -4.68, "lower_mark_eV": -6.1, "upper_mark_eV": -3.1}, "Au 5d": {"electrons_per_atom": 9.8, "centre_eV": -4.34, "lower_mark_eV": -6.1, "upper_mark_eV": -2.6}}, "states_at_the_fermi_level_per_eV_per_atom": 0.28, "mean_states_per_eV_per_atom_in_ranges_from_the_fermi_level": {"−1.5 to 0 eV": 0.48, "−0.3 to 0 eV": 0.29, "0 to 0.3 eV": 0.29, "0 to 1.5 eV": 0.26}, "shares_at_the_fermi_level_percent": {"Pd 4d": 19, "Ag 4d": 11, "Au 5d": 2, "the rest": 68}, "states_at_the_fermi_level_per_eV_per_atom_of_its_element": {"Pd 4d": 0.32, "Ag 4d": 0.041, "Au 5d": 0.073}}, "structure": {"cell": {"a": 4.979, "b": 6.429, "c": 6.445, "alpha": 84.42, "beta": 82.35, "gamma": 82.43}, "sites": [["Pd", "2i", 0.2499, 0.9151, 0.5831], ["Ag", "1a", 0, 0, 0], ["Ag", "2i", 0.0034, 0.6716, 0.3344], ["Ag", "2i", 0.2491, 0.5852, 0.9143], ["Ag", "2i", 0.251, 0.2456, 0.2535], ["Ag", "2i", 0.4963, 0.1648, 0.8296], ["Au", "1h", 0.5, 0.5, 0.5]], "relaxed_in": "r²SCAN", "starting_structure": "a calculated one from the Alexandria database"}, "ground_state": {"method": "r²SCAN", "program": "our DFT code", "energy_above_hull_meV_per_atom": 13, "magnetic_order": "none"}, "notes_on_the_results": {"notes": ["Within 1.5 eV of the Fermi level the density of states, per eV and atom and averaged over about 0.1 eV, is highest (1.06) at the lower end of that range. Within 1.5 eV of the Fermi level it is lowest (0.25) at +1.20 eV.", "The rest of the states lies in shells that aren't named, such as most elements' outer s, or in no orbital, as between the atoms. At the Fermi level it is so large that the named shells are a poor description. Most metals' empty p shells aren't projected on, so their neighbours' counts and shares take in part of that weight."]}, "run_times": {"this_property": ["Our DFT code, r²SCAN single point with density of states (12 atoms, 252 k-points, 1,694-point k-mesh for the density of states): 3.4 min on 16 vCPUs (Intel Xeon)."]}}